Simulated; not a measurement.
{"property": "binding of a point defect to a dislocation", "host": "BAs", "host_structure": "zinc-blende", "dislocation": "90° Shockley partial", "burgers_vector": "1/6⟨112⟩, 1.95 Å long", "line": "⟨110⟩", "glide_plane": "{111}", "core": "B core", "form": "glide set, with the double-period reconstruction", "defect": "Ga in place of As", "series": ["Substitutes for As, and its vacancy, at the 90° Shockley partial (B core; double period) in BAs, by defect", "Ga in place of As at the dislocations of BAs, by dislocation"], "definition": "The defect's energy in the perfect crystal less that at its best place found at the core, each over the same cell without it, so that a positive value means attraction. The defect is defined by the atoms added and removed, and may take any shape. The main value has the Fermi level at the middle of each method's own gap, and on each side the charge that HSE06 makes stable there, among those found. The cores' own bands keep their filling. The guest has left its site and is bonded to As, as when it changes places with a neighbour, both at the core and in the perfect crystal. No start had the guest and that neighbour far apart, which may be lower still.", "cell": "A periodic cell of 576 atoms, 13.5 Å long along the line, has two straight dislocations of opposite sign, joined by a ribbon of intrinsic stacking fault. Each lies 17 Å from the nearest other, and the cell was strained to cancel its mean stress, except along the line. The two cores are chemically unlike, and can carry opposite charges, which shifts each one's electrostatic potential. One dislocation takes the defect.", "method": "Plane-wave PAW DFT in our DFT code, at 0 K, with no vibrations or spin–orbit coupling. Every run has a cutoff of 330 eV (the middle of its fade, and below the program's default for many elements), with our DFT code's larger frozen core for As, and Gaussian smearing of 0.01 eV. r²SCAN relaxed the structures, at its own lattice. The values in HSE06 and a dielectric-dependent r²SCAN hybrid (10.7% exact exchange, which is 1/ε∞ in r²SCAN) are single points on those. Each supercell's energy follows our DFT code's search for lower electronic states, magnetic ones included. The reference is a perfect supercell of 576 atoms with the same length along the line. Forces are under 0.02 eV/Å, at the k-point (¼, ¼, ¼). Charged cells have Kumagai and Oba's correction, with r²SCAN's static permittivity (a mean of 9.4), and the two cells are aligned by the potential at the atoms farthest from the cores. A charge counts only where our own test finds its carriers bound to the defect, and not spread through the cell or along a core. A carrier that only a hybrid's own relaxation would trap is missed.", "search": "At the core the learned potential PET-MAD made 65 relaxations, from unlike sites and from random leaps. At each charge of the main search another learned potential relaxed 45 starts. DFT relaxed 41 structures: the lowest of those and some sites picked for their strain or bonding, and at other charges its own lowest and some with a bond opened, and some for their likeness to the crystal's best, and some in which the guest had changed places with a neighbour, on selected bonds only. The perfect crystal was searched likewise, with 12 in DFT, some from such a change of places.", "known_errors": "This kind of calculation missed its small check against measurements. In Si, r²SCAN binds neutral O 44% and neutral B 90% more strongly than measured, and neutral Au 53% more weakly, though measurements average over sites. A weaker check of sites, mostly against images of nitride alloys, passed with 9 of 10: in eight cases in GaN, AlN and diamond (four from one experiment) r²SCAN puts the solute on the observed side of the core, as its size alone would, and in GaN it picks the dislocation that gathers more Al, but not the one that gathers more Mg. Binding energies in other hosts, and the charge levels, are unchecked. In 15 repeats, a cell with 1.8 times the atoms changed r²SCAN's binding by 0.025 eV (3%) on average, and by up to 0.08 eV (20%) for a charged dopant in GaAs. In 5, a longer line changed it by 0.016 eV (1%) on average. In 29 random cases, two searches from different seeds, one twice as wide and neither with exchanges of atoms, gave main values within 0.05 eV in 25. For a vacancy and an interstitial in SiC they differed by 0.6 and 0.7 eV (19 and 66%). In 6 cases the energy at some charge differed by over 0.1 eV, so the other charges and the levels are less sure. On 67 bindings in 14 semiconductors, r²SCAN in VASP differed by 0.024 eV (2%) on average, and at most by 0.18 eV (43%), for Cu in InP. That leaves out five in which VASP ended in another spin state, and those in which it gave no value. In 58 tests of r²SCAN, PBEsol and RPBE on small cells, these settings gave forces within 0.5% of those at 600 eV with the default cores.", "doubts": ["Some of these results are doubtful; see the notes after them."], "charge": {"at_the_core": 0, "in_the_perfect_crystal": -1}, "binding_energy_eV": {"r²SCAN": 0.62, "HSE06": 0.74, "dielectric-dependent r²SCAN hybrid": 0.63}, "by_charge": {"+2": {"r²SCAN at the core": "4 B at 2.14–2.31 Å, 0.0 μB, but not stable while the clean core is neutral, so the core itself may hold these carriers", "r²SCAN in the perfect crystal": "4 B at 2.07–2.15 Å, 0.0 μB, and metastable, as freeing carriers to a band gains 0.67 eV"}, "+1": {"r²SCAN at the core": "4 B at 2.14–2.30 Å, 1.0 μB, but not stable while the clean core is neutral, so the core itself may hold these carriers", "r²SCAN in the perfect crystal": "4 B at 2.08–2.18 Å, 1.0 μB, and metastable, as freeing carriers to a band gains 0.49 eV"}, "0": {"r²SCAN at the core": "2 B + 3 As at 2.26–2.46 Å, 0.0 μB", "r²SCAN in the perfect crystal": "1 B + 3 As at 2.15–2.36 Å, 0.0 μB", "binding_eV": {"r²SCAN": 1.01, "HSE06": 1.19}}, "−1": {"r²SCAN at the core": "changes the other dislocation's bonds, probably by passing carriers to it", "r²SCAN in the perfect crystal": "1 B + 3 As at 2.10–2.36 Å, 1.0 μB"}, "−2": {"r²SCAN at the core": "changes the other dislocation's bonds, probably by passing carriers to it", "r²SCAN in the perfect crystal": "1 B + 3 As at 2.01–2.37 Å, 0.0 μB"}}, "charge_levels": {"about": "Transitions between the charges that count, in eV above the perfect crystal's valence edge, so with no shallow, hydrogen-like ones. HSE06 has only the charges that r²SCAN makes stable, or nearly so, in or near its gap, at the core or in the crystal. The core's are given only within the window in which the clean core stays neutral, as judged by the clean array's bands and by opening a bond to trap two carriers.", "r²SCAN": {"crystal's_gap": 1.4, "in_the_perfect_crystal": {"0/−1": 0.3}, "window": [0.11, 0.54], "at_the_core": "none found", "binding_eV_with_the_Fermi_level_at_the_window's_ends": [1.01, 0.78]}, "HSE06": {"crystal's_gap": 1.84, "in_the_perfect_crystal": {"0/−1": 0.48, "−1/−2": 1.05}, "window": [0.13, 0.98], "at_the_core": "none found", "binding_eV_with_the_Fermi_level_at_the_window's_ends": [1.19, 0.69]}}, "by_place": {"about": "r²SCAN's binding at each unlike place that it relaxed, with the charge 0 there and in the perfect crystal. In the crystal the guest has changed places with a neighbour, so a place where it has kept its site is omitted, unless that is the best. Where the guest has left its site, x and y are its own, and the volume is that site's.", "columns": ["x from the core's middle (Å)", "y", "the clean site's volume (% over the crystal's)", "nearest atoms", "binding (eV)"], "rows": [[0.0, -2.2, 5.0, "2 B + 3 As at 2.26–2.46 Å", 1.01], [0.0, -2.2, 5.2, "2 B + 3 As at 2.28–2.46 Å", 0.97], [3.0, -2.3, -2.7, "3 B + 3 As at 2.22–2.73 Å", 0.8], [-0.6, -0.3, 5.2, "3 B + 2 As at 2.10–2.65 Å"], [0.5, -0.2, 5.0, "3 B + 2 As at 2.14–2.55 Å", 0.74], [2.2, 0.4, -4.2, "2 B + 2 As at 2.07–2.45 Å", 0.7], [-3.0, -2.3, -2.4, "3 B + 3 As at 2.21–2.75 Å", 0.58], [0.8, 0.1, 5.2, "1 B + 2 As at 2.05–2.38 Å", 0.28], [1.9, 0.0, 5.0, "2 B + 3 As at 2.30–2.41 Å", 0.25], [-0.8, 0.1, 5.0, "3 B + 2 As at 2.07–2.67 Å", 0.15], [2.0, 0.0, 5.2, "3 B + 3 As at 2.20–2.68 Å", 0.07], [-2.2, 0.0, 8.2, "2 B + 2 As at 2.08–2.68 Å", -0.19], [2.2, 0.0, 7.8, "1 B + 2 As at 2.07–2.34 Å", -0.23]]}, "structures_in_r²SCAN": {"about": "Of the main states. Atoms are given in Å from the guest, with z along the line, and at the core y normal to {111}. The crystal's nearest neighbours are 2.07 Å apart. A Löwdin charge depends on its basis, and suits only a comparison of the two places.", "clean_core": {"period_ang": 6.77, "in_6.77_ang_of_line": {"rings_of_3_4_5_or_7_atoms": {"5": 4, "7": 8}, "atoms_without_their_four_usual_neighbours": {"B bonded to 3 As and 1 B": 4}}, "shortest_and_longest_bonds_ang": {"B–As": [2.0, 2.22], "B–B": [1.79, 1.79]}, "least_and_greatest_bond_angle_deg": [91, 134]}, "at_the_core": {"ang_from_the_core's_middle": 2.2, "side": "away from the extra half-plane (stretched)", "clean_site's_Voronoi_volume_percent_over_the_crystal's": 5.0, "clean_site's_neighbours": {"B": 4}, "nearest_atoms": "2 B + 3 As at 2.26–2.46 Å", "ang_off_its_site": 1.7, "host_atoms_that_moved_over_0.3_bonds": 1, "Lowdin_charge_e": 0.22, "moment_added_to_the_cell_muB": 0.0, "shape": "The guest has left its site and is bonded to As, as when it changes places with a neighbour. The clean site is the one that it has left.", "atoms": ["Ga 0.00 0.00 0.00", "B -0.81 2.05 -0.48", "B 0.54 2.17 0.74", "As 1.13 -1.16 -1.78", "As 1.15 -1.23 1.78", "As -2.18 -1.14 0.07", "B 2.27 2.29 0.26", "B -0.83 2.24 -2.25", "B -2.44 2.32 0.06", "B 0.14 -0.49 3.38", "As 0.52 1.57 3.05", "B 0.15 -0.47 -3.46", "B 3.14 -0.54 -1.65", "B -3.17 -0.50 -1.64", "B -3.13 -0.49 1.80", "B 3.17 -0.56 1.78"]}, "in_the_perfect_crystal": {"nearest_atoms": "1 B + 3 As at 2.10–2.36 Å", "ang_off_its_site": 1.7, "host_atoms_that_moved_over_0.3_bonds": 1, "Lowdin_charge_e": 0.16, "moment_added_to_the_cell_muB": 1.0, "guest's_Hirshfeld_moment_muB": 0.16, "charge_correction_eV": 0.09, "shape": "The guest has left its site and is bonded to As, as when it changes places with a neighbour.", "atoms": ["Ga 0.00 0.00 0.00", "B 0.00 2.10 0.00", "As 1.05 -1.08 1.81", "As 1.05 -1.08 -1.81", "As -2.10 -1.08 0.00", "B -0.87 2.35 1.52", "B -0.87 2.35 -1.52", "B 1.75 2.35 0.00", "B 0.02 -0.37 3.43", "B 0.02 -0.37 -3.43", "B -2.98 -0.37 -1.71", "B -2.98 -0.37 1.71", "B 2.97 -0.37 1.73", "B 2.97 -0.37 -1.73", "B -1.97 -3.15 0.00", "B 0.99 -3.15 -1.70", "B 0.99 -3.15 1.70"]}}, "notes_on_the_results": {"doubts": ["In HSE06 no state at the core was found to hold the charge of −1 that the defect has in the crystal, so the binding is a lower bound.", "In r²SCAN the clean cell would itself take up charge at that Fermi level, so the neutral line isn't the true reference there."]}, "run_times": ["r²SCAN relaxation of the host alone in the dipole's cell, with a search for lower electronic states, in our DFT code (576 atoms): 20 s on one H100.", "a search of a defect's sites and shapes, with the learned potential PET-MAD, 2 runs (576 atoms): 197 to 343 s each on 16 vCPUs (AMD EPYC 9755).", "r²SCAN relaxation of the defect in the dipole's cell, with a search for lower electronic states, in our DFT code, 41 runs (576 atoms): 22 to 62 s each on one H100.", "relaxations with a learned potential, and not DFT, 10 runs (576 atoms): 3 to 13 s each on one shared H100.", "r²SCAN relaxation of the host after the guest has left, in the dipole's cell, with a search for lower electronic states, in our DFT code (576 atoms): 21 s on one H100.", "HSE06 single point of the defect in the dipole's cell, with a search for lower electronic states, in our DFT code, 3 runs (576 atoms): 35 to 198 s each on one H100.", "HSE06 single point of the host alone in the dipole's cell, with a search for lower electronic states, in our DFT code (576 atoms): 34 s on one H100.", "r²SCAN relaxation of carriers that the clean core traps, in the dipole's cell, with a search for lower electronic states, in our DFT code, 2 runs (576 atoms): 23 to 40 s each on one H100.", "dielectric-dependent r²SCAN hybrid single point of the defect in the dipole's cell, with a search for lower electronic states, in our DFT code (576 atoms): 44 s on one H100.", "dielectric-dependent r²SCAN hybrid single point of the host alone in the dipole's cell, with a search for lower electronic states, in our DFT code (576 atoms): 42 s on one H100.", "r²SCAN relaxation of the host alone in the perfect supercell, with a search for lower electronic states, in our DFT code (576 atoms): 20 s on one H100.", "r²SCAN relaxation of the defect in the perfect supercell, with a search for lower electronic states, in our DFT code, 12 runs (576 atoms): 20 to 76 s each on one H100.", "HSE06 single point of the defect in the perfect supercell, with a search for lower electronic states, in our DFT code, 4 runs (576 atoms): 36 to 281 s each on one H100.", "HSE06 single point of the host alone in the perfect supercell, with a search for lower electronic states, in our DFT code (576 atoms): 38 s on one H100.", "dielectric-dependent r²SCAN hybrid single point of the defect in the perfect supercell, with a search for lower electronic states, in our DFT code (576 atoms): 47 s on one H100.", "dielectric-dependent r²SCAN hybrid single point of the host alone in the perfect supercell, with a search for lower electronic states, in our DFT code (576 atoms): 47 s on one H100."]}